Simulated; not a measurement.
{"formula": "Fr2KZrOF5", "space_group": "I4mm", "property": "electric field gradients and quadrupole couplings", "method": {"name": "r²SCAN", "program": "dft", "known_error": "In our tests on 74 crystals, 83 quadrupole couplings of various elements lay typically 10% from the measured ones, and within 25% four times in five, though small ones can be far off."}, "notes": ["The gradients are for atoms at rest. Vzz is the tensor's principal value of largest size. A coupling is the size of eQVzz/h, for the isotope's tabulated quadrupole moment Q (Stone, IAEA, INDC(NDS)-0833, 2021). A site's number counts its element's sites in the structure's order.", "We haven't compared a gradient at Fr with measurement, so the known error doesn't cover it.", "The values leave out spin–orbit coupling.", "The remaining notes are on the crystal's structure and ground state.", "Nearly all the compounds of Fr from which the hull is built are copies of like elements' compounds, so a missing competing phase is likelier than usual.", "The gap of a halide in r²SCAN is typically 25 to 35% too narrow, by our tests."], "caution": "Some of these results are doubtful; see the notes after them.", "values": {"sites": {"Fr": {"Vzz_1e21_V_per_m2": -9.6, "asymmetry": 1.0}, "K": {"Vzz_1e21_V_per_m2": -1.11, "asymmetry": 0.0, "Vzz_axis": "along c (along its bonds to F and O)", "isotope": "39K", "quadrupole_coupling_size_MHz": 1.62, "highest_NQR_line_MHz": 0.812}, "Zr": {"Vzz_1e21_V_per_m2": -10.6, "asymmetry": 0.0, "isotope": "91Zr", "quadrupole_coupling_size_MHz": 45.3, "highest_NQR_line_MHz": 13.6}, "O": {"Vzz_1e21_V_per_m2": -4.48, "asymmetry": 0.0, "isotope": "17O", "quadrupole_coupling_size_MHz": 2.77, "highest_NQR_line_MHz": 0.832}, "F1": {"Vzz_1e21_V_per_m2": 1.53, "asymmetry": 0.0}, "F2": {"Vzz_1e21_V_per_m2": 2.46, "asymmetry": 0.89}}}, "structure": {"cell": {"a": 6.62, "c": 9.424}, "sites": [["Fr", "4b", 0, 0.5, 0], ["K", "2a", 0, 0, 0.2438], ["Zr", "2a", 0, 0, 0.7633], ["O", "2a", 0, 0, 0.9607], ["F", "2a", 0, 0, 0.5275], ["F", "8c", 0.2205, 0.2205, 0.7399]], "relaxed_in": "r²SCAN", "starting_structure": "a guess, made by putting other elements into another crystal's structure, with its cell estimated from like compounds, by learned potentials and a fit to DFT's volumes"}, "ground_state": {"method": "r²SCAN", "program": "dft", "energy_above_hull_meV_per_atom": 0, "magnetic_order": "none"}, "notes_on_the_results": {"notes": ["Where the asymmetry is near 1, Vzz's sign and axis say little."]}, "run_times": {"this_property": ["r²SCAN single point with electric field gradients (10 atoms, 200 k-points): 34 s on 4 vCPUs (Intel Xeon)."]}}